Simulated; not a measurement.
{"formula": "Sc4MgO", "space_group": "C2/c", "property": "Bader charges", "method": {"name": "r²SCAN, with Bader's analysis of the density", "program": "our DFT code", "known_error": "In our tests on over 100 crystals, our DFT code's and VASP's mean charges of an element differed by 0.01 e in the median, and by about 0.3 e at most, in perchlorates, where our DFT code's match a calculation with all the electrons."}, "notes": ["Sites are numbered by element in the order of the structure's list, and are given only where an element's atoms differ by 0.05 e or more.", "A Bader charge is not an oxidation state: in a salt it's usually smaller, and in an alloy it also counts how the atoms share the space.", "Our own script averages the atoms' charges, and gives any maximum of the density on a bond between two like atoms of a non-metal or metalloid to those atoms.", "Electrons between the atoms, as in an electride, count as an atom's unless the density has a maximum there."], "caution": "The crystal's structure or ground state is in some doubt; see the notes after the results.", "values": {"mean_charges_e": {"Sc": 0.55, "Mg": -0.63, "O": -1.58}, "charges_of_unlike_sites_e": {"Sc1": 0.33, "Sc2": 0.78}, "mean_basin_volumes_Å3": {"Sc": 19.9, "Mg": 27.4, "O": 12.4}}, "structure": {"cell": {"a": 14.339, "b": 5.546, "c": 6.218, "beta": 104.82}, "sites": [["Sc", "8f", 0.1066, 0.0739, 0.9415], ["Sc", "8f", 0.2039, 0.4322, 0.6688], ["Mg", "4e", 0, 0.4179, 0.25], ["O", "4c", 0.25, 0.25, 0]], "relaxed_in": "r²SCAN", "starting_structure": "a calculated one from the Alexandria database"}, "ground_state": {"method": "r²SCAN", "program": "our DFT code", "energy_above_hull_meV_per_atom": 67, "magnetic_order": "ferromagnetic", "kind_of_order_is_decided_in_this_method": false}, "notes_on_the_results": {"notes": ["The remaining notes are on the crystal's structure and ground state.", "The magnetic order is undecided, since the lowest states are too close to rank with confidence. DFT often gives a metal weak moments that the real one lacks, so this one's may not be real."]}, "run_times": {"this_property": ["Our DFT code, r²SCAN single point with Bader charges (12 atoms, 405 k-points, spin-polarised): 46 s on 16 vCPUs (AMD EPYC)."]}}